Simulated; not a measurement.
{"material": "Sn(100) on RhSi(110) (FeSi structure)", "family": "metal films on silicides and a germanide", "design": {"metal": "Sn(100)", "substrate": "RhSi(110)"}, "interface": "Sn(100) on RhSi(110) (FeSi structure)", "metal_structure": "β-tin", "model": "A clean film on a clean face, at 0 K. It is strained to a common cell with at least six of its atoms to a layer, and never to a smaller one or a multiple of that, even where the two lattices match, so it usually meets the face at many different sites. The work of adhesion is the work to part them, or twice the metal's surface energy if that is less. The contact angle follows from it by the Young–Dupré equation.", "method": "r²SCAN+rVV10 with PAW at 450 eV, in the DFT code. The learned potential PET-MAD searched for the face's reconstruction and the film's placing, and DFT relaxed the lowest that it found, with the ceramic's lower half held and the film's outer layers rigid. There is no dipole correction. Each material's crystal and surface energy, and an insulator's band edges, were calculated once beforehand, and aren't among this design's timed runs.", "check_against_measurements": {"summary": "No measurement of wetting was found for these crystals, so the values are unchecked. On insulating oxides and halides, the same method's changes were 0.73 J/m² off, against 0.84 for predicting none.", "properties": {}}, "work_of_adhesion_J_per_m2": 1.19, "work_to_part_J_per_m2": 1.52, "work_to_part_before_sides_relax_J_per_m2": 1.87, "work_to_part_by_PET_MAD_J_per_m2": 1.13, "given_back_as_sides_relax_J_per_m2": {"film": 0.27, "ceramic": 0.09}, "contact_angle_degrees": 0, "metal_surface_energy_J_per_m2": 0.59, "ceramic_surface_energy_mean_of_both_faces_J_per_m2": 1.93, "first_layer_above_highest_ceramic_atom_angstrom": 1.82, "first_layer_to_nearest_ceramic_atom": {"Sn–Si": {"least_angstrom": 2.66, "mean_angstrom": 2.82, "film_atoms": 10, "film_atoms_near_the_least": 9, "near_means_within_angstrom": 0.35}, "Sn–Rh": {"least_angstrom": 2.73, "mean_angstrom": 2.99, "film_atoms": 10, "film_atoms_near_the_least": 6, "near_means_within_angstrom": 0.35}}, "in_the_top_angstrom_of_a_cell_of_the_bare_face": "2 Si and 1 Rh", "area_angstrom2": 92.6, "film_principal_strains": [0.031, -0.0293], "angle_as_laid_between_film_shortest_in_plane_bond_and_face_shortest_repeat_degrees": 47.7, "k_mesh": [4, 2, 1], "crystals": ["RhSi is indexed in P213, with a = 4.672 Å, as DFT relaxed it. It started from the Materials Project's entry mp-1483, which PET-MAD relaxed first."], "structure_relaxed_by_PET_MAD": {"cell_angstrom": [[-6.608, 0.0, 0.0], [0.0, -14.017, 0.0], [0.0, 0.0, 31.173]], "elements": ["Si", "Si", "Si", "Si", "Si", "Si", "Rh", "Rh", "Rh", "Rh", "Rh", "Rh", "Rh", "Rh", "Rh", "Si", "Si", "Si", "Rh", "Rh", "Rh", "Si", "Si", "Si", "Si", "Si", "Si", "Si", "Si", "Si", "Rh", "Rh", "Rh", "Rh", "Rh", "Rh", "Rh", "Rh", "Rh", "Si", "Si", "Si", "Rh", "Rh", "Rh", "Si", "Si", "Si", "Si", "Si", "Si", "Si", "Si", "Si", "Rh", "Rh", "Rh", "Rh", "Rh", "Rh", "Rh", "Rh", "Rh", "Si", "Si", "Si", "Rh", "Rh", "Rh", "Si", "Si", "Si", "Sn", "Sn", "Sn", "Sn", "Sn", "Sn", "Sn", "Sn", "Sn", "Sn", "Sn", "Sn", "Sn", "Sn", "Sn", "Sn", "Sn", "Sn", "Sn", "Sn", "Sn", "Sn", "Sn", "Sn", "Sn", "Sn", "Sn", "Sn", "Sn", "Sn", "Sn", "Sn", "Sn", "Sn", "Sn", "Sn", "Sn", "Sn", "Sn", "Sn"], "positions_angstrom": [[-1.767, -6.336, 5.5], [-1.767, -1.664, 5.5], [-1.767, -11.009, 5.5], [-4.385, -5.357, 6.058], [-4.385, -0.684, 6.058], [-4.385, -10.029, 6.058], [-2.353, -8.683, 6.05], [-2.353, -4.011, 6.05], [-2.353, -13.355, 6.05], [-4.891, -7.642, 6.742], [-4.891, -2.969, 6.742], [-4.891, -12.314, 6.742], [-0.014, -5.39, 6.918], [-0.014, -0.717, 6.918], [-0.014, -10.062, 6.918], [-0.556, -7.778, 7.457], [-0.556, -3.106, 7.457], [-0.556, -12.451, 7.457], [-2.608, -6.316, 7.741], [-2.608, -1.643, 7.741], [-2.608, -10.988, 7.741], [-3.304, -8.626, 8.247], [-3.304, -3.954, 8.247], [-3.304, -13.298, 8.247], [-4.988, -6.289, 8.676], [-4.988, -1.616, 8.676], [-4.988, -10.961, 8.676], [-1.038, -5.423, 9.295], [-1.038, -0.751, 9.295], [-1.038, -10.096, 9.295], [-5.649, -8.705, 9.315], [-5.649, -4.033, 9.315], [-5.649, -13.378, 9.315], [-1.652, -7.722, 9.936], [-1.652, -3.05, 9.936], [-1.652, -12.395, 9.936], [-3.326, -5.392, 10.329], [-3.317, -0.72, 10.337], [-3.325, -10.066, 10.315], [-3.921, -7.768, 10.923], [-3.914, -3.083, 10.908], [-3.915, -12.434, 10.922], [-5.93, -6.378, 10.97], [-5.93, -1.687, 10.982], [-5.94, -11.024, 10.958], [-6.606, -8.65, 11.547], [-6.596, -3.955, 11.54], [-6.584, -13.315, 11.564], [-1.695, -6.264, 11.962], [-1.648, -1.589, 12.007], [-1.67, -10.94, 11.968], [-4.394, -5.451, 12.733], [-4.375, -0.758, 12.723], [-4.418, -10.101, 12.72], [-2.379, -8.662, 12.557], [-2.346, -3.939, 12.537], [-2.324, -13.309, 12.572], [-4.976, -7.729, 13.379], [-4.96, -3.014, 13.388], [-4.962, -12.387, 13.293], [-0.042, -5.313, 13.53], [-0.024, -0.641, 13.619], [-0.067, -9.996, 13.568], [-0.646, -7.666, 14.028], [-0.611, -3.03, 14.128], [-0.614, -12.351, 14.095], [-2.634, -6.335, 14.236], [-2.624, -1.697, 14.343], [-2.663, -11.016, 14.327], [-3.253, -8.691, 14.785], [-3.264, -4.043, 14.699], [-3.323, -13.331, 14.715], [-8.084, -3.043, 16.891], [-9.252, -0.319, 17.059], [-6.616, -5.589, 16.252], [-12.241, -8.57, 16.196], [-10.905, -11.336, 16.622], [-10.394, -5.148, 17.062], [-11.643, -2.193, 16.106], [-8.691, -7.626, 16.978], [-7.66, -10.763, 16.52], [-6.386, -13.604, 16.479], [-11.224, -3.134, 19.811], [-5.95, -0.374, 19.755], [-9.811, -6.032, 19.931], [-8.517, -8.842, 19.85], [-7.24, -11.619, 19.766], [-8.33, -2.254, 19.889], [-9.718, -13.399, 19.898], [-6.951, -5.089, 19.831], [-12.249, -7.868, 19.805], [-10.955, -10.632, 19.693], [-7.931, -3.078, 22.739], [-9.253, -0.275, 22.739], [-6.61, -5.882, 22.739], [-11.896, -8.686, 22.739], [-10.574, -11.489, 22.739], [-10.244, -5.181, 22.739], [-11.566, -2.378, 22.739], [-8.922, -7.985, 22.739], [-7.601, -10.788, 22.739], [-6.279, -13.592, 22.739], [-11.235, -3.078, 25.673], [-5.949, -0.275, 25.673], [-9.914, -5.882, 25.673], [-8.592, -8.686, 25.673], [-7.27, -11.489, 25.673], [-8.262, -2.378, 25.673], [-9.583, -13.592, 25.673], [-6.94, -5.181, 25.673], [-12.226, -7.985, 25.673], [-10.905, -10.788, 25.673]]}, "structure_relaxed_by_DFT": {"cell_angstrom": [[-6.608, 0.0, 0.0], [0.0, -14.017, 0.0], [0.0, 0.0, 31.173]], "elements": ["Si", "Si", "Si", "Si", "Si", "Si", "Rh", "Rh", "Rh", "Rh", "Rh", "Rh", "Rh", "Rh", "Rh", "Si", "Si", "Si", "Rh", "Rh", "Rh", "Si", "Si", "Si", "Si", "Si", "Si", "Si", "Si", "Si", "Rh", "Rh", "Rh", "Rh", "Rh", "Rh", "Rh", "Rh", "Rh", "Si", "Si", "Si", "Rh", "Rh", "Rh", "Si", "Si", "Si", "Si", "Si", "Si", "Si", "Si", "Si", "Rh", "Rh", "Rh", "Rh", "Rh", "Rh", "Rh", "Rh", "Rh", "Si", "Si", "Si", "Rh", "Rh", "Rh", "Si", "Si", "Si", "Sn", "Sn", "Sn", "Sn", "Sn", "Sn", "Sn", "Sn", "Sn", "Sn", "Sn", "Sn", "Sn", "Sn", "Sn", "Sn", "Sn", "Sn", "Sn", "Sn", "Sn", "Sn", "Sn", "Sn", "Sn", "Sn", "Sn", "Sn", "Sn", "Sn", "Sn", "Sn", "Sn", "Sn", "Sn", "Sn", "Sn", "Sn", "Sn", "Sn"], "positions_angstrom": [[-1.767, -6.336, 5.5], [-1.767, -1.664, 5.5], [-1.767, -11.009, 5.5], [-4.385, -5.357, 6.058], [-4.385, -0.684, 6.058], [-4.385, -10.029, 6.058], [-2.353, -8.683, 6.05], [-2.353, -4.011, 6.05], [-2.353, -13.355, 6.05], [-4.891, -7.642, 6.742], [-4.891, -2.969, 6.742], [-4.891, -12.314, 6.742], [-0.014, -5.39, 6.918], [-0.014, -0.717, 6.918], [-0.014, -10.062, 6.918], [-0.556, -7.778, 7.457], [-0.556, -3.106, 7.457], [-0.556, -12.451, 7.457], [-2.608, -6.316, 7.741], [-2.608, -1.643, 7.741], [-2.608, -10.988, 7.741], [-3.304, -8.626, 8.247], [-3.304, -3.954, 8.247], [-3.304, -13.298, 8.247], [-4.988, -6.289, 8.676], [-4.988, -1.616, 8.676], [-4.988, -10.961, 8.676], [-1.038, -5.423, 9.295], [-1.038, -0.751, 9.295], [-1.038, -10.096, 9.295], [-5.649, -8.705, 9.315], [-5.649, -4.033, 9.315], [-5.649, -13.378, 9.315], [-1.652, -7.722, 9.936], [-1.652, -3.05, 9.936], [-1.652, -12.395, 9.936], [-3.33, -5.401, 10.346], [-3.317, -0.729, 10.338], [-3.325, -10.071, 10.324], [-3.922, -7.769, 10.943], [-3.918, -3.087, 10.924], [-3.919, -12.44, 10.917], [-5.943, -6.368, 10.953], [-5.941, -1.68, 10.952], [-5.948, -11.018, 10.935], [-6.604, -8.648, 11.546], [-6.591, -3.956, 11.55], [-6.586, -13.326, 11.552], [-1.685, -6.27, 11.974], [-1.653, -1.596, 12.018], [-1.672, -10.951, 11.972], [-4.399, -5.459, 12.718], [-4.393, -0.78, 12.698], [-4.407, -10.12, 12.706], [-2.344, -8.659, 12.546], [-2.313, -3.928, 12.529], [-2.308, -13.299, 12.541], [-4.966, -7.762, 13.313], [-4.983, -3.052, 13.335], [-4.972, -12.421, 13.225], [-0.05, -5.34, 13.544], [-0.054, -0.644, 13.608], [-0.066, -10.01, 13.543], [-0.624, -7.686, 14.039], [-0.611, -3.042, 14.175], [-0.602, -12.345, 14.083], [-2.656, -6.354, 14.209], [-2.679, -1.701, 14.328], [-2.686, -11.02, 14.289], [-3.272, -8.694, 14.781], [-3.278, -4.061, 14.676], [-3.351, -13.339, 14.666], [-7.981, -3.115, 16.932], [-9.14, -0.372, 16.978], [-6.537, -5.708, 16.248], [-12.248, -8.678, 16.197], [-10.773, -11.404, 16.619], [-10.358, -5.093, 17.078], [-11.622, -2.204, 16.049], [-8.68, -7.618, 16.955], [-7.679, -10.843, 16.516], [-6.284, -13.597, 16.492], [-11.202, -3.139, 19.703], [-5.909, -0.388, 19.553], [-9.776, -6.062, 19.881], [-8.466, -8.853, 19.73], [-7.197, -11.632, 19.687], [-8.33, -2.238, 19.809], [-9.692, -13.402, 19.77], [-6.905, -5.078, 19.676], [-12.246, -7.863, 19.633], [-10.953, -10.606, 19.597], [-7.931, -3.057, 22.662], [-9.252, -0.254, 22.662], [-6.609, -5.86, 22.662], [-11.895, -8.664, 22.662], [-10.574, -11.467, 22.662], [-10.243, -5.16, 22.662], [-11.565, -2.356, 22.662], [-8.922, -7.963, 22.662], [-7.6, -10.766, 22.662], [-6.279, -13.57, 22.662], [-11.234, -3.057, 25.596], [-5.948, -0.254, 25.596], [-9.913, -5.86, 25.596], [-8.591, -8.664, 25.596], [-7.27, -11.467, 25.596], [-8.261, -2.356, 25.596], [-9.583, -13.57, 25.596], [-6.94, -5.16, 25.596], [-12.226, -7.963, 25.596], [-10.904, -10.767, 25.596]]}, "work_of_adhesion_is_capped": "The calculated work to part is larger than the metal's own work of cohesion, so the work of adhesion is the latter. The work to part is the interface's, and a margin of under about 0.1 J/m² doesn't settle which would break first.", "run_times": ["search of a film's placings with PET-MAD (112 atoms): 93 s on 16 vCPUs (AMD EPYC).", "r²SCAN+rVV10 relaxation of a slab, 5 runs (40 to 112 atoms): 34 to 319 s each on 16 vCPUs (AMD EPYC)."]}